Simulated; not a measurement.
{"series": "Cl crossing amorphous compounds that are half Ta", "what_changes": "the other half", "about": "These values are gathered from the members' own records, and the series may have further members that aren't given here. A pair of members is compared in the methods that have both. The methods disagree on it if two put it in opposite orders, each by more than any stated margin, and it's otherwise too close to tell if one is within that margin. Signs are counted likewise. A percentage is null where the mean size is within the margin. Agreement between methods doesn't show that they're right.", "quantities": [{"quantity": "the solution energy at a cell's lowest site, from the element's gas (or diamond, or α-boron), in eV", "methods_and_checks": ["Plane-wave PAW DFT in VASP 6.6.1, as means over periodic cells of 100 to 120 atoms that learned potentials quenched. The learned potential PET-MAD-S 1.6 mapped the guest's sites and hops. r²SCAN chose among them, and relaxed the lowest site and the highest saddle. PBEsol and RPBE are single points on those structures, scaled to their own volumes of the host, and may themselves prefer others. No value includes vibrations, and the search can miss a lower site or chain. Between the cells of one glass, the activation energy of diffusion has a standard deviation of about 15%. The solution energy's is 0.06 eV for H in alloys and 0.2 eV in nitrides and carbides (of a typical 0.4 eV), 0.2 to 0.3 eV for N, O and F (about 10%), 0.3 to 0.4 eV for B, C and Cl (35 to 50%), and 0.2, 0.45 and 0.7 eV for He, S and Ar (about 20%). Br's is 0.7 eV, as large as its typical value. A smaller difference between two hosts may be chance. This sort of case hasn't been checked against measurements. For H in metallic glasses, the same calculation mostly gave barriers that were too high, by 30 to 80%, and too low a D."], "members": [{"member": "amorphous TaC", "note": "The mean activation energies are over only 1 of the 3 cells. Its record lists doubts.", "r²SCAN": -0.61, "PBEsol": -0.79, "RPBE": -0.11}, {"member": "amorphous Ta₅₀C₂₅N₂₅", "note": "Its record lists doubts.", "PBEsol": -0.92, "RPBE": -0.2}, {"member": "amorphous TaN", "note": "The mean activation energies are over only 2 of the 3 cells. Its record lists doubts."}, {"member": "amorphous Ta₅₀N₃₂O₁₈", "note": "The mean activation energies are over only 2 of the 3 cells. Its record lists doubts.", "r²SCAN": -1.83, "PBEsol": -1.82, "RPBE": -0.96}]}, {"quantity": "the activation energy of permeation: the highest saddle on the lowest endless chain, from the element's gas (or diamond, or α-boron), in eV", "methods_and_checks": ["Plane-wave PAW DFT in VASP 6.6.1, as means over periodic cells of 100 to 120 atoms that learned potentials quenched. The learned potential PET-MAD-S 1.6 mapped the guest's sites and hops. r²SCAN chose among them, and relaxed the lowest site and the highest saddle. PBEsol and RPBE are single points on those structures, scaled to their own volumes of the host, and may themselves prefer others. No value includes vibrations, and the search can miss a lower site or chain. Between the cells of one glass, the activation energy of diffusion has a standard deviation of about 15%. The solution energy's is 0.06 eV for H in alloys and 0.2 eV in nitrides and carbides (of a typical 0.4 eV), 0.2 to 0.3 eV for N, O and F (about 10%), 0.3 to 0.4 eV for B, C and Cl (35 to 50%), and 0.2, 0.45 and 0.7 eV for He, S and Ar (about 20%). Br's is 0.7 eV, as large as its typical value. A smaller difference between two hosts may be chance. This sort of case hasn't been checked against measurements. For H in metallic glasses, the same calculation mostly gave barriers that were too high, by 30 to 80%, and too low a D."], "members": [{"member": "amorphous TaC", "note": "The mean activation energies are over only 1 of the 3 cells. Its record lists doubts.", "PBEsol": 4.24, "RPBE": 4.42}, {"member": "amorphous Ta₅₀C₂₅N₂₅", "note": "Its record lists doubts.", "r²SCAN": 3.88, "PBEsol": 3.56, "RPBE": 4.08}, {"member": "amorphous TaN", "note": "The mean activation energies are over only 2 of the 3 cells. Its record lists doubts.", "r²SCAN": 3.97, "PBEsol": 3.72, "RPBE": 4.14}, {"member": "amorphous Ta₅₀N₃₂O₁₈", "note": "The mean activation energies are over only 2 of the 3 cells. Its record lists doubts.", "r²SCAN": 3.19, "PBEsol": 2.92, "RPBE": 3.24}]}, {"quantity": "the activation energy of diffusion: the highest saddle on the lowest endless chain, over the lowest site, in eV", "methods_and_checks": ["Plane-wave PAW DFT in VASP 6.6.1, as means over periodic cells of 100 to 120 atoms that learned potentials quenched. The learned potential PET-MAD-S 1.6 mapped the guest's sites and hops. r²SCAN chose among them, and relaxed the lowest site and the highest saddle. PBEsol and RPBE are single points on those structures, scaled to their own volumes of the host, and may themselves prefer others. No value includes vibrations, and the search can miss a lower site or chain. Between the cells of one glass, the activation energy of diffusion has a standard deviation of about 15%. The solution energy's is 0.06 eV for H in alloys and 0.2 eV in nitrides and carbides (of a typical 0.4 eV), 0.2 to 0.3 eV for N, O and F (about 10%), 0.3 to 0.4 eV for B, C and Cl (35 to 50%), and 0.2, 0.45 and 0.7 eV for He, S and Ar (about 20%). Br's is 0.7 eV, as large as its typical value. A smaller difference between two hosts may be chance. This sort of case hasn't been checked against measurements. For H in metallic glasses, the same calculation mostly gave barriers that were too high, by 30 to 80%, and too low a D."], "members": [{"member": "amorphous TaC", "note": "The mean activation energies are over only 1 of the 3 cells. Its record lists doubts.", "r²SCAN": 3.91, "PBEsol": 4.11, "RPBE": 3.74}, {"member": "amorphous Ta₅₀C₂₅N₂₅", "note": "Its record lists doubts.", "r²SCAN": 4.55, "PBEsol": 4.48, "RPBE": 4.28}, {"member": "amorphous TaN", "note": "The mean activation energies are over only 2 of the 3 cells. Its record lists doubts.", "r²SCAN": 4.66, "PBEsol": 4.5, "RPBE": 4.28}, {"member": "amorphous Ta₅₀N₃₂O₁₈", "note": "The mean activation energies are over only 2 of the 3 cells. Its record lists doubts.", "r²SCAN": 5.1, "PBEsol": 4.72, "RPBE": 4.32}], "agreement": {"margin": 0.05, "all methods": {"on_each_member's_sign": {"agree": 4, "disagree": 0}, "on_each_pair's_order": {"agree": 3, "disagree": 0, "too_close_to_tell": 3}}, "PBEsol against r²SCAN": {"on_each_member's_sign": {"agree": 4, "disagree": 0}, "on_each_pair's_order": {"agree": 5, "disagree": 0, "too_close_to_tell": 1}, "mean_difference": -0.102, "mean_absolute_difference_as_percent_of_the_mean_size": 4.4, "mean_absolute_difference_in_changes_between_members_as_percent_of_their_mean_size": 49.7}, "RPBE against r²SCAN": {"on_each_member's_sign": {"agree": 4, "disagree": 0}, "on_each_pair's_order": {"agree": 3, "disagree": 0, "too_close_to_tell": 3}, "mean_difference": -0.4, "mean_absolute_difference_as_percent_of_the_mean_size": 8.8, "mean_absolute_difference_in_changes_between_members_as_percent_of_their_mean_size": 52.7}}}]}